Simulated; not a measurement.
{"formula": "Hf0.233Mg0.767Rh", "space_group": "Pm-3m", "property": "random alloy", "of": {"alloy": "Hf1-xMgxRh", "x": 0.767}, "method": {"name": "r²SCAN on a special quasirandom cell of 60 atoms, at 0 K and without the entropy of mixing", "program": "The DFT code, and icet 4.0 for the arrangement", "known_error": "We have no test on such alloys, and in our tests on eight alloys of two metals, the mixing energy missed the measured or fitted one by 17 meV per atom on average, and by 48 in Cu–Au."}, "notes": ["Neither end member was found to have moments, and the cell was calculated without spin.", "The distances are means over each shared site's 8 nearest atoms.", "The formation energy is relative to hcp Hf, hcp Mg and fcc Rh."], "caution": "Some of these results are doubtful; see the notes after them.", "structure": {"cell": {"a": 3.128}, "sites": [[{"Hf": 0.233, "Mg": 0.767}, "1a", 0, 0, 0], ["Rh", "1b", 0.5, 0.5, 0.5]], "relaxed_in": "r²SCAN", "starting_structure": "one between the relaxed HfRh and MgRh, both begun in the structure of HfRh, which is a measured one from the Crystallography Open Database"}, "values": {"mixing_energy_meV_per_atom": -151.4, "interaction_parameter_eV_per_shared_site": -1.692, "formation_energy_eV_per_atom": -0.713, "density_g_per_cm3": 8.86, "volume_Å3_per_atom": 15.3, "volume_above_vegards_law_percent": -0.1, "mean_nearest_neighbour_distances_Å": {"Hf–Rh": 2.7, "Mg–Rh": 2.71}}, "ground_state": {"method": "r²SCAN", "program": "dft", "energy_above_hull_meV_per_atom": 9}, "notes_on_the_results": {"notes": ["By a learned potential, HfRh would distort in this structure and gain 6 meV per atom. Its energy and volume leave that out, while the alloy's cell was free to distort, so the mixing energy may be too low, and the departure from Vegard's law may be the distortion's.", "Among measured and predicted phases the hull is of Mg3HfRh4 (P4/mmm) and Mg5HfRh6 (Cmmm), and lies 160 meV per atom below the end members in this structure, from which the mixing energy is taken.", "The mixing energy takes the end members on the cell's own k-points, and would be −151.6 meV per atom with them on their usual meshes. In our tests on small cells of metals, the k-points left errors of up to 4 meV per atom in the mixing energy.", "The structure is the supercell's average, in HfRh's symmetry, and the atoms lie up to 0.09 Å from its sites. A learned potential took the relaxation's first steps, and DFT finished it."]}, "run_times": {"this_property": ["r²SCAN single point, 9 runs: from 3 s (2 atoms, 1,458 k-points, light settings) to 20 s (4 atoms, 1,024 k-points, spin-polarised, light settings) on 4 vCPUs, summing to 70 s.", "r²SCAN relaxation, 2 runs (2 atoms): 6 s (2,916 k-points, 5 steps) and 16 s (6,912 k-points, 4 steps) on 4 vCPUs.", "r²SCAN single point with band energies (2 atoms, 1,372 k-points, bands at 204 k-points): 4 s on 4 vCPUs (Intel Xeon 6975P-C).", "r²SCAN single point with density of states (2 atoms, 4,000 k-points): 7 s on 4 vCPUs (Intel Xeon Platinum 8259CL).", "r²SCAN+SOC single point with density of states (2 atoms, 4,000 k-points): 14 s on 4 vCPUs (Intel Xeon 6975P-C).", "The learned potential PET-MAD, first guess at the structure, which DFT may not use (2 atoms): 15 s on 4 vCPUs (AMD EPYC).", "r²SCAN single point, 7 runs (2 atoms): from 4 s (500 k-points, spin-polarised) to 34 s (3,600 k-points) on 4 vCPUs (AMD EPYC), summing to 77 s.", "r²SCAN single point (60 atoms, 120 k-points): 3.5 min on 16 vCPUs (AMD EPYC).", "r²SCAN relaxation, 4 runs (2 atoms): from 5 s (1,372 k-points, 5 steps) to 9 s (6,750 k-points, 4 steps) on 4 vCPUs (AMD EPYC), summing to 25 s.", "r²SCAN relaxation (60 atoms, 48 k-points, 4 steps): 4.1 min on 16 vCPUs (AMD EPYC).", "r²SCAN single point with band energies (2 atoms, 1,458 k-points, bands at 231 k-points): 4 s on 4 vCPUs (AMD EPYC).", "The learned potential PET-MAD, relaxations of the shaken end members, with the choice of their supercell (60 atoms): 2.0 min on 4 vCPUs (AMD EPYC).", "icet and the learned potential PET-MAD, search for a special quasirandom structure, and its relaxation to start DFT from (60 atoms): 49 s on 4 vCPUs (AMD EPYC).", "Together these used 2.5 vCPU-hours.", "Of these, the runs added for a random alloy's supercell (methods run: r²SCAN, a learned potential) used 2.4 vCPU-hours.", "A calculation may also rest on runs that weren't added for it.", "Its runs, timed or not, include those on its pure end members."]}}